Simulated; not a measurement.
{"formula": "Co2Rh3Pd", "space_group": "Cmcm", "property": "relaxed structure and formation energy", "method": {"name": "r²SCAN", "program": "dft", "known_error": "On magnetic metals in our tests, it missed measured formation enthalpies by 0.08 eV per atom and volumes by 2% on average. Its competing phases and elements may have used any of our builds. Put on one zero, their energies agreed within 0.13 meV per atom in nine of ten, but about one magnetic run in fifty ended in another state."}, "notes": ["A learned potential took the relaxation's first steps, and DFT finished it. No distortion of lower symmetry was looked for, except any that an order of spins or orbitals brings, so the crystal may be unstable against one.", "The hull is built from a list of measured and predicted phases of these elements, in the same method. Most of those were relaxed by a learned potential and then loosely by DFT, which in a few left the potential's cell as it was.", "In our tests the cohesive energies of 22 transition metals missed by 0.4 eV per atom on average, and a compound carries its elements' errors in proportion.", "The states at the Fermi level are averaged over about 0.1 eV.", "A label such as Co1 counts that element's sites, in the structure's order.", "Our list of phases has no other structure of this formula, so none was compared.", "r²SCAN puts the magnetic metals Cr, Fe and Co too low in energy beside many of their compounds, so one that has been made can seem unstable, most of all where that element is among its competing phases. In our tests, the formation energies of CoSb, Co₂P, Zr₂Co, HfCo₂, FeGe, FeSi and Cr₃Si lay about 0.1 to 0.2 eV per atom above measured ones, but those of Pt's alloys with Cr or Fe (CrPt₃, FePt, FePt₃ and Fe₃Pt) lay about as far below.", "The calculation leaves out spin–orbit coupling, which is strong on Rh, and can change or remove the moments, and with them the order and any gap.", "r²SCAN can give a metal moments that are too large, or that the real one lacks, and can choose the wrong order."], "values": {"formation_energy_eV_per_atom": 0.052, "energy_above_hull_meV_per_atom": 73, "cohesive_energy_eV_per_atom": 4.93, "band_gap_eV": 0.0, "states_at_fermi_level_per_eV_per_atom": 0.9, "unenhanced_sommerfeld_coefficient_mJ_per_K2_per_mol_of_atoms": 2.11, "density_g_per_cm3": 11.08, "volume_Å3_per_atom": 13.31, "magnetic_order": "ferromagnetic", "kind_of_order_is_decided_in_this_method": true, "net_moment_μB_per_formula_unit": 7.06, "dimensions_of_bonding": 3, "is_polar": false, "nearest_neighbours_Å": {"Co–Rh": 2.54, "Co–Pd": 2.65}, "neighbours": {"Co1": "6 Rh (4 at 2.54 and 2 at 2.59 Å) and 6 Co (4 at 2.65 and 2 at 2.69 Å) [cuboctahedron]", "Co2": "4 Rh (2 at 2.55 and 2 at 2.59 Å), 2 Pd at 2.65 Å and 6 Co (4 at 2.65 and 2 at 2.69 Å) [anticuboctahedron]", "Rh1": "4 Co (2 at 2.55 and 2 at 2.59 Å), 6 Rh (4 at 2.64 and 2 at 2.69 Å) and 2 Pd at 2.78 Å [anticuboctahedron]", "Rh2": "3 Co (2 at 2.54 and 1 at 2.59 Å), 6 Rh (2 at 2.64, 2 at 2.69 and 2 at 2.89 Å) and 3 Pd (2 at 2.69 and 1 at 2.75 Å) [cuboctahedron]", "Pd": "2 Co at 2.65 Å, 2 Pd at 2.69 Å and 8 Rh (4 at 2.69, 2 at 2.75 and 2 at 2.78 Å) [anticuboctahedron]"}, "lowest_mixture_of_other_formulas": [{"formula": "Co7Rh6", "space_group": "R-3m", "share_of_atoms": 0.58, "formation_energy_eV_per_atom": -0.029, "structure_is_from": "our own calculations"}, {"formula": "Rh", "share_of_atoms": 0.232}, {"formula": "CoPd8", "space_group": "I4/mmm", "share_of_atoms": 0.188, "formation_energy_eV_per_atom": -0.021, "structure_is_from": "OQMD"}], "energy_above_that_mixture_meV_per_atom": 73}, "structure": {"cell": {"a": 2.685, "b": 13.766, "c": 8.643}, "sites": [["Co", "4a", 0, 0, 0], ["Co", "4c", 0, 0.4465, 0.25], ["Rh", "4c", 0, 0.1038, 0.25], ["Rh", "8f", 0, 0.3431, 0.5003], ["Pd", "4c", 0, 0.7806, 0.25]], "relaxed_in": "r²SCAN", "before_relaxation": {"source": "a calculated one from the Alexandria database", "space_group": "Cmcm", "cell": {"a": 2.701, "b": 13.834, "c": 8.714}, "sites": [["Co", "4a", 0, 0, 0], ["Co", "4c", 0, 0.446, 0.25], ["Rh", "4c", 0, 0.1032, 0.25], ["Rh", "8f", 0, 0.3419, 0.5012], ["Pd", "4c", 0, 0.7808, 0.25]]}}, "notes_on_the_results": {"notes": ["The formation energy is relative to ferromagnetic fcc Co (lower in r²SCAN than its usual form), fcc Rh and fcc Pd (ferromagnetic in r²SCAN, unlike the real metal; the moments lower that metal by about 10 meV per Pd atom)."]}, "run_times": {"relaxation_and_ground_state": ["The learned potential PET-OMat, first guess at the structure, which DFT may not use (12 atoms): 8 s on 4 vCPUs (AMD EPYC).", "r²SCAN single point, 2 runs (12 atoms): 20 s (81 k-points, spin-polarised) and 29 s (270 k-points, light settings) on 4 vCPUs (Intel Xeon).", "r²SCAN single point, 33 runs (spin-polarised): from 10 s (12 atoms, 270 k-points, light settings) to 4.4 min (24 atoms, 160 k-points, light settings) on 16 vCPUs (Intel Xeon), summing to 24 min.", "r²SCAN relaxation, 4 runs (spin-polarised): from 21 s (12 atoms, 240 k-points, 6 steps) to 2.7 min (24 atoms, 120 k-points, 5 steps) on 16 vCPUs (Intel Xeon), summing to 4.2 min.", "r²SCAN single point with band energies (12 atoms, 648 k-points, bands at 256 k-points, spin-polarised): 67 s on 16 vCPUs (Intel Xeon).", "Together these used 7.8 vCPU-hours."]}}